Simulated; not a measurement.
{"formula": "TlFeBr4", "space_group": "Pnna", "property": "electric field gradients and quadrupole couplings", "method": {"name": "r²SCAN+U+rVV10 (U = 2.5 eV on Fe)", "program": "dft", "known_error": "In our tests on 74 crystals, none a known magnet or with a U, 83 quadrupole couplings lay typically 10% from the measured ones, but small ones can be far off, and in four salts with nearly degenerate d orbitals Fe's Mössbauer splittings were mostly 1.6 to 3 times too large."}, "notes": ["The gradients are for atoms at rest. Vzz is the tensor's principal value of largest size. A coupling is the size of eQVzz/h, for the isotope's tabulated quadrupole moment Q (Stone, IAEA, INDC(NDS)-0833, 2021). A site's number counts its element's sites in the structure's order.", "Spin–orbit coupling is left out, which can move the gradients at and beside Tl. In our tests it moved some heavy elements' by next to nothing, and Bi's in Bi₂Se₃ by over half.", "We haven't compared a gradient at Tl with measurement, so the known error doesn't cover it.", "The gradients are those of the magnetic state, whose order, uneven filling of the orbitals or slight distortion can give a site a gradient or an asymmetry that the structure's symmetry forbids. Where it makes a site's atoms differ, the largest is given. An NQR line leaves out the hyperfine field of that order, which would split it.", "The remaining notes are on the crystal's structure and ground state.", "In our tests on five chlorides and bromides, the gap in r²SCAN with a U was up to 1.5 eV too narrow.", "r²SCAN+U+rVV10 can choose the wrong magnetic order, or give one to a crystal that really has none."], "values": {"sites": {"Tl": {"Vzz_1e21_V_per_m2": -2.07, "asymmetry": 0.61}, "Fe": {"Vzz_1e21_V_per_m2": -1.51, "asymmetry": 0.51}, "Br1": {"Vzz_1e21_V_per_m2": 20.9, "asymmetry": 0.2, "Vzz_axis": "towards a neighbouring Fe", "isotope": "79Br", "quadrupole_coupling_size_MHz": 156, "highest_NQR_line_MHz": 78.3}, "Br2": {"Vzz_1e21_V_per_m2": 20.0, "asymmetry": 0.49, "Vzz_axis": "towards a neighbouring Fe", "isotope": "79Br", "quadrupole_coupling_size_MHz": 150, "highest_NQR_line_MHz": 77.7}}}, "structure": {"cell": {"a": 7.732, "b": 10.047, "c": 10.108}, "sites": [["Tl", "4d", 0.1695, 0.25, 0.25], ["Fe", "4c", 0.25, 0, 0.6819], ["Br", "8e", 0.0097, 0.0485, 0.8176], ["Br", "8e", 0.1644, 0.6819, 0.9497]], "relaxed_in": "r²SCAN+U+rVV10 (U = 2.5 eV on Fe)", "starting_structure": "a measured one from the Crystallography Open Database"}, "ground_state": {"method": "r²SCAN+U+rVV10", "program": "dft", "energy_above_hull_meV_per_atom": 6, "magnetic_order": "antiferromagnetic"}, "notes_on_the_results": {"notes": ["By Löwdin's projections, Br1's p orbital along the axis of Vzz holds 1.70 electrons, and the two across it 1.86 each on average; Br2's p orbital along the axis of Vzz holds 1.71 electrons, and the two across it 1.86 each on average. These counts move charge from anions to cations, so they compare only between sites with like neighbours, and to about 0.03 electron. In our tests an imbalance of under 0.2 electron followed the gradient poorly."]}, "run_times": {"this_property": ["r²SCAN+U+rVV10 single point with electric field gradients (24 atoms, 54 k-points, spin-polarised): 63 s on 16 vCPUs (AMD EPYC).", "r²SCAN+U+rVV10 single point (24 atoms, 54 k-points, spin-polarised): 70 s on 16 vCPUs (AMD EPYC).", "Together these used 35 vCPU-minutes."]}}